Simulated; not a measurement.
{"material": "A monolayer of SnSiSeTe (Si and Se above, Sn and Te below), of SnS's type", "series": ["Monolayers of SnS's type, with X and Se above, Sn and Te below: the element X changes", "Monolayers of SnS's type, with Si and Se above, X and Te below: the element X changes", "Monolayers of SnS's type, with Si and X above, Sn and Te below: the element X changes", "Monolayers of SnS's type, with Si and Se above, Sn and X below: the element X changes"], "method": "Plane-wave PAW DFT in VASP, with static nuclei and a dipole correction, for a free-standing layer. It's relaxed in r²SCAN+rVV10 at 500 eV and 10×10 k-points, and everything is relaxed again in each of r²SCAN, PBEsol and LDA. The polar form's lattice is relaxed. HSE06 gives single points on the r²SCAN+rVV10 structures, at 350 eV and 8×8 k-points. Levels are generalised Kohn–Sham ones, on the mesh and the lines of symmetry, or for HSE06 on its mesh and at the main method's edges and valleys. Spin–orbit coupling is left out unless it's named, and starts with spin were tried in r²SCAN+rVV10. The layer's type of structure is assumed, and it may never have been made in that form. The polar form is tested by shaking it and relaxing it again without symmetry, in one cell. A reversal is the same in every cell, on the polar form's lattice. Its path is a climbing-image elastic band without symmetry, by way of the lowest of several forms that lie midway between the polarities. Any other of those that lies under that band's top gets a band too, and the lowest top, to within 1%, is the barrier. It's tested for a lower way beside it, by its curvatures or, if it's a midway form, by a shake. HSE06's barrier is only the highest of its energies at the summits and wells of r²SCAN+rVV10's path, and not its own saddle's. Real layers switch by nuclei and moving walls, so the barrier gives no coercive field or Curie temperature. The FFT grids are set by hand, so that compared runs share them, and VASP warns wherever one is under its accurate size.", "definitions": "The layer has two puckered planes, in a rectangular cell of 4 atoms. Its polar shift is the metals' along x (armchair), against the chalcogens that they face across the layer. The polarisation is the dipole per area, from Berry phases on the straight way from no shift, and the effective charge is a metal's share of that dipole over the shift. The potential's step is the electrostatic potential in the vacuum above less that below, and so is positive where the dipole points up. An electron's vacuum level is that much higher below than above. The barrier is the top of the path over the polar form, with that form's lattice held. A free lattice could instead turn its polar axis by way of the form with the shift along the diagonal, which lies far lower.", "known_errors": ["Against measurements, r²SCAN+rVV10's mean absolute error, as a share of their mean, is 0.4% for lattice constants (16 values; 8% in changes between like cases, with 15 of 16 the right way; mark met); 21% for polar displacements in the types of NbOI₂ and CuInP₂S₆ (8 values, mostly too low; 33% in changes between like cases, with 5 of 5 the right way; mark missed); 5% for the metals' pairing in NbOI₂'s type (3 values, mostly too high; 16% in changes between like cases, with 3 of 3 the right way; mark met); and it's right on whether one cell is polar, antipolar or centred for 17 of 17 compounds (mark met). The marks are our own, and were set beforehand. Nearly all those measurements are of bulk crystals, and some at room temperature. They don't include the lattices of SnS, SnSe, GeS or GeSe, on which the methods differ far more.", "Polarisations and barriers weren't checked against measurements. In an early sample of these monolayers, r²SCAN+rVV10's barriers differ from the RPA's by 4.6% (4 cases, mostly above, and 8% at worst). A barrier depends steeply on the lattice. Repeats with other shakes and four times the search found no lower form, and moved the relaxed barriers by up to 0.2 meV a cell in SnS, GeSe and In₂Se₃, and 2.5 meV (0.9%) in CuInP₂S₆.", "In an early sample, Quantum ESPRESSO differs from VASP by 0.1% (2 cases, mostly below, and 0.8% at worst) in the polarisation, and 3.0% (2 cases, and 47% at worst) in the barrier. Each such percentage is the sum of the differences' sizes over the sum of the values'. A later case can differ by more than the sample's worst.", "Band edges and gaps weren't checked against measurements. These methods' gaps, HSE06's included, are usually under a free layer's quasiparticle gap."], "doubts": ["Some of these results are doubtful; see the notes after them."], "verdict": {"r²SCAN+rVV10": "The polar form is a local minimum.", "r²SCAN": "The polar form is a local minimum.", "PBEsol": "The polar form is a local minimum.", "LDA": "The polar form is a local minimum.", "methods_agree_on_whether_it_has_a_stable_polar_form": "yes", "lower_forms": "Another form, listed below or met on the path of reversal, lies under it by at least 366 meV a cell in r²SCAN+rVV10, 304 meV a cell in r²SCAN, 442 meV a cell in PBEsol and 414 meV a cell in LDA."}, "form_relaxed_from_a_polar_start": {"r²SCAN+rVV10": {"lattice_A": [5.071, 3.936], "thickness_A": 2.78, "polar_shift_A": 0.675}, "r²SCAN": {"lattice_A": [5.207, 3.927], "thickness_A": 2.79, "polar_shift_A": 0.747}, "PBEsol": {"lattice_A": [4.629, 4.072], "thickness_A": 2.72, "polar_shift_A": 0.444}, "LDA": {"lattice_A": [4.554, 4.057], "thickness_A": 2.71, "polar_shift_A": 0.421}, "r²SCAN+rVV10_bonds_A": ["Sn: 1 Se at 2.71, 2 Te at 2.90, 2 Te at 3.55", "Si: 2 Se at 2.54, 1 Te at 2.67"], "polarisation_pC_per_m": {"r²SCAN+rVV10": 481.0, "r²SCAN": 496.0, "PBEsol": 368.0, "LDA": 366.0, "HSE06": 478.0}, "effective_charge_e": {"r²SCAN+rVV10": 4.4, "r²SCAN": 4.2, "PBEsol": 4.9, "LDA": 5.0, "HSE06": 4.4}, "potential's_step_V": {"r²SCAN+rVV10": -0.761, "r²SCAN": -0.761, "PBEsol": -0.657, "LDA": -0.625, "HSE06": -0.766}, "gap_eV": {"r²SCAN+rVV10": 1.026, "r²SCAN": 1.124, "PBEsol": 0.524, "PBEsol with spin–orbit coupling": 0.451, "LDA": 0.512, "HSE06": 1.235}, "valence_and_conduction_edges_against_the_vacuum_above_eV": {"r²SCAN+rVV10": [-5.37, -4.344], "r²SCAN": [-5.446, -4.322], "PBEsol": [-4.636, -4.113], "PBEsol with spin–orbit coupling": [-4.609, -4.159], "LDA": [-4.716, -4.204], "HSE06": [-5.488, -4.253]}, "their_places": {"r²SCAN+rVV10": ["0.80 of the way from Γ to X", "Y"], "PBEsol with spin–orbit coupling": ["0.76 of the way from Γ to X", "0.90 of the way from Γ to Y"], "HSE06": ["0.80 of the way from Γ to X", "Y"]}}, "other_forms'_energies_on_that_lattice_meV_per_cell": {"with no polar shift": {"r²SCAN+rVV10": 876.47, "r²SCAN": 1052.34, "PBEsol": 353.72, "LDA": 308.45, "HSE06": 928.56}, "with the shift turned along y": {"r²SCAN+rVV10": 710.81, "r²SCAN": 845.67, "PBEsol": 247.45, "LDA": 213.21}, "with the cell's two metals shifted opposite ways": {"r²SCAN+rVV10": 193.5, "r²SCAN": 207.32, "PBEsol": "relaxes to the polar form", "LDA": "relaxes to the polar form"}, "relaxed from a start with the two planes slid opposite ways, and the metals close together between the chalcogens": {"r²SCAN+rVV10": -365.58, "r²SCAN": -303.75, "PBEsol": -442.27, "LDA": -413.78}}, "other_forms'_energies_on_their_own_lattices_meV_per_cell": {"with no polar shift": {"r²SCAN+rVV10": 365.71, "r²SCAN": 409.98, "PBEsol": 212.29, "LDA": 191.73}, "with the shift along the diagonal": {"r²SCAN+rVV10": 100.95, "r²SCAN": 119.94, "PBEsol": 45.19, "LDA": 39.92}}, "reversal_with_the_lattice_held": {"barrier_meV_per_cell": {"r²SCAN+rVV10": 706.39, "r²SCAN": 819.7, "PBEsol": 247.52, "LDA": 213.24, "HSE06": 757.37}, "methods_agree_that_the_top_is_above_the_polar_form": "yes", "route": {"r²SCAN+rVV10": "Relaxed along its whole length. At its top the upper and lower metals' shifts are −0.02 and −0.17 Å along x, and their mean is 0.46 Å along y.", "r²SCAN": "Relaxed along its whole length. At its top the upper and lower metals' shifts are −0.08 and −0.23 Å along x, and their mean is 0.58 Å along y.", "PBEsol": "Relaxed along its whole length. At its top the shift is turned along y.", "LDA": "Relaxed along its whole length. At its top the shift is turned along y."}, "r²SCAN+rVV10_path": {"distance_over_all_atoms_A": [0.0, 0.26, 0.49, 0.72, 0.99, 1.26, 1.55, 1.87, 2.13, 2.4], "energy_meV_per_cell": [0.0, 85.2, 275.8, 433.4, 571.4, 706.4, 531.1, 293.6, 90.2, 0.0], "polar_shift_A": [0.67, 0.57, 0.42, 0.23, 0.1, -0.09, -0.32, -0.49, -0.6, -0.67], "bonds_at_the_top_A": ["Sn: 1 Se at 2.61, 1 Te at 3.04, 1 Te at 3.06, 1 Te at 3.38, 1 Te at 3.39", "Si: 1 Te at 2.60, 1 Se at 2.73, 1 Se at 2.77, 1 Se at 3.83"], "largest_force_left_at_the_top_eV_per_A": 0.011}}, "other_forms_in_larger_cells": {"search": "The learned potential PET-MAD relaxed 96 shaken starts in cells of 1×1, 2×1, 1×2, 3×1 and 2×2, on the polar form's lattice. r²SCAN+rVV10 then roughly relaxed its lowest other forms, which can lead back to one that is listed above.", "r²SCAN+rVV10": [{"cell": "2×2", "energy_over_the_polar_form_meV_per_cell": -251.0, "space_group_within_0.1_A": "P1", "size_of_its_step_V": 0.67, "thickness_A": 3.73}, {"cell": "2×2", "energy_over_the_polar_form_meV_per_cell": -156.0, "space_group_within_0.1_A": "P1", "size_of_its_step_V": 0.55, "thickness_A": 3.54}]}, "r²SCAN+rVV10_structure_relaxed_from_a_polar_start": {"cell_A": [[5.0707, 0.0, 0.0], [0.0, 3.9361, 0.0], [0.0, 0.0, 17.0]], "fractional_positions": {"Si": "0.1388 0.0000 0.5819", "Sn": "0.5852 0.5000 0.4181", "Se": "0.4549 0.5000 0.5728", "Te": "0.0029 0.0000 0.4303"}}, "notes_on_the_results": {"doubts": ["In r²SCAN+rVV10, r²SCAN, PBEsol and LDA the Berry phase can't be followed from no shift, as when the gap closes on the way. A polarisation is then given only if its last points are smooth, on the smallest branch that points the way in which it grows.", "In r²SCAN+rVV10, r²SCAN, PBEsol and LDA the gap closes with no polar shift or at the top, so those energies depend more on the k-mesh."]}, "run_times": ["r²SCAN+rVV10 relaxation in VASP, 2 runs (4 atoms): 935 to 1,280 s each on 8 vCPUs (AMD EPYC).", "r²SCAN+rVV10 relaxation in VASP, 10 runs (4 atoms): 112 to 1,643 s each on 16 vCPUs (AMD EPYC, Intel Xeon).", "r²SCAN+rVV10 single point and bands in VASP (4 atoms): 110 s on 32 vCPUs (AMD EPYC).", "r²SCAN+rVV10 elastic band in VASP (4 atoms): 1,859 s on 32 vCPUs (Intel Xeon).", "r²SCAN+rVV10 Berry phases in VASP (4 atoms): 420 s on 32 vCPUs (AMD EPYC).", "r²SCAN relaxation in VASP, 10 runs (4 atoms): 181 to 1,589 s each on 16 vCPUs (AMD EPYC, Intel Xeon).", "r²SCAN single point and bands in VASP (4 atoms): 82 s on 32 vCPUs (Intel Xeon).", "r²SCAN relaxation in VASP (4 atoms): 413 s on 8 vCPUs (Intel Xeon).", "r²SCAN elastic band in VASP, 2 runs (4 atoms): 694 to 1,901 s each on 32 vCPUs (AMD EPYC, Intel Xeon).", "r²SCAN Berry phases in VASP (4 atoms): 429 s on 32 vCPUs (AMD EPYC).", "PBEsol relaxation in VASP, 9 runs (4 atoms): 53 to 735 s each on 8 vCPUs (AMD EPYC, Intel Xeon).", "PBEsol single point and bands in VASP (4 atoms): 52 s on 16 vCPUs (Intel Xeon).", "PBEsol single point and bands with spin–orbit coupling in VASP (4 atoms): 247 s on 32 vCPUs (AMD EPYC).", "PBEsol relaxation in VASP, 2 runs (4 atoms): 282 to 562 s each on 16 vCPUs (AMD EPYC).", "PBEsol elastic band in VASP (4 atoms): 812 s on 32 vCPUs (Intel Xeon).", "PBEsol Berry phases in VASP (4 atoms): 219 s on 16 vCPUs (AMD EPYC).", "LDA relaxation in VASP, 9 runs (4 atoms): 61 to 646 s each on 8 vCPUs (AMD EPYC, Intel Xeon).", "LDA single point and bands in VASP (4 atoms): 65 s on 16 vCPUs (Intel Xeon).", "LDA relaxation in VASP, 2 runs (4 atoms): 283 to 1,042 s each on 16 vCPUs (AMD EPYC).", "LDA elastic band in VASP (4 atoms): 804 s on 32 vCPUs (AMD EPYC).", "LDA Berry phases in VASP (4 atoms): 245 s on 16 vCPUs (AMD EPYC).", "HSE06 single point in VASP, 3 runs (4 atoms): 444 to 900 s each on 32 vCPUs (AMD EPYC).", "r²SCAN+rVV10 single points with spin in VASP, 2 runs (4 atoms): 336 to 670 s each on 16 vCPUs (Intel Xeon).", "HSE06 Berry phases in VASP (4 atoms): 764 s on 16 vCPUs (AMD EPYC).", "a search for other forms with the learned potential PET-MAD (16 atoms): 91 s on 16 vCPUs (AMD EPYC).", "r²SCAN+rVV10 relaxation in VASP, 2 runs (16 atoms): 584 to 587 s each on 32 vCPUs (AMD EPYC).", "r²SCAN+rVV10 single points in VASP (16 atoms): 312 s on 16 vCPUs (AMD EPYC)."]}